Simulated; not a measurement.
{"formula": "CsAuS", "space_group": "Cmcm", "property": "phonon spectrum", "method": {"name": "harmonic phonons by finite displacements in r²SCAN+rVV10", "program": "The DFT code for the forces and phonopy 4.13 for the interpolation, with our own scripts for the force constants and sums", "known_error": "In our tests of r²SCAN on insulators without moments, the highest optical frequency at Γ, without any longitudinal shift, was typically 1.3% from the measured one (91 crystals) and the entropy at 298 K 1.2% (62), with nine in ten within about 6 and 4%, but one soft polar mode was 30% too low."}, "notes": ["The force constants are from frozen waves at 10 distinct wavevectors, on a superlattice that is at least 13 Å across.", "The LO–TO splitting is from Born charges and ε∞ found by perturbation theory with r²SCAN.", "The optical frequencies at Γ are without the shift of the longitudinal modes.", "The sums over the modes are given whether or not the crystal survives to each temperature, and leave out anharmonicity and thermal expansion.", "An instability between the calculated wavevectors could be missed, as could a weak one to a uniform strain.", "The Debye temperature is that of a Debye spectrum with the same mean frequency, and can lie far from the usual one, which rests on the sound waves.", "The dispersion's lines are in the reciprocal axes of the conventional cell, and run from Γ up to the wave that doubles the primitive cell. A point with * is interpolated, which is least sure for the lowest branches, and can make a real mode imaginary. At ζ = 0 the longitudinal modes have their shift for that direction.", "Wavevectors q are in the reciprocal axes of the conventional cell. After ≡ comes the shortest equivalent one.", "The values leave out spin–orbit coupling.", "The remaining notes are on the crystal's structure and ground state.", "The gap in r²SCAN+rVV10 is typically 20 to 30% too narrow, by our tests.", "With spin–orbit coupling a gap in r²SCAN+rVV10 is usually too narrow, so it needn't be nearer the real one than the gap without."], "caution": "The crystal's structure or ground state is in some doubt; see the notes after the results.", "values": {"has_imaginary_modes": false, "highest_frequency_cm-1": 340, "optical_frequencies_at_gamma_cm-1": [28, 44, 54, 66, 67, 71, 72, 73, 87, 131, 178, 323, 323, 324, 325], "highest_longitudinal_frequency_at_gamma_cm-1": 340, "frequencies_at_zone_boundary_cm-1": {"q = (0, 0, 1/2)": [18, 18, 39, 39, 52, 52, 59, 59, 61, 61, 79, 79, 156, 156, 323, 323, 336, 336], "q = (1, 0, 1/2)": [18, 18, 39, 39, 47, 47, 60, 60, 64, 64, 81, 81, 156, 156, 318, 318, 334, 334], "q = (1, 0, 0) ≡ (0, 1, 0)": [19, 22, 23, 24, 45, 53, 68, 69, 71, 72, 74, 88, 130, 178, 320, 326, 327, 327], "q = (1/2, 1/2, 0)": [27, 39, 39, 45, 53, 59, 60, 64, 70, 77, 80, 89, 130, 181, 322, 324, 325, 328], "q = (1/2, 1/2, 1/2)": [36, 36, 42, 42, 48, 48, 64, 64, 69, 69, 78, 78, 158, 158, 319, 319, 335, 335]}, "dispersion_cm-1": {"(ζ, 0, 0)": {"ζ = 0": [0, 0, 0, 28, 44, 54, 67, 71, 72, 73, 77, 87, 131, 191, 323, 323, 324, 325], "ζ = 1/4*": [8, 9, 31, 44, 47, 54, 66, 71, 72, 73, 79, 87, 130, 188, 323, 323, 324, 325], "ζ = 1/2": [15, 16, 45, 46, 53, 61, 67, 70, 72, 73, 78, 87, 129, 182, 322, 324, 325, 326], "ζ = 3/4*": [19, 20, 39, 45, 45, 53, 68, 69, 72, 72, 73, 87, 129, 179, 321, 326, 326, 327], "ζ = 1": [19, 22, 23, 24, 45, 53, 68, 69, 71, 72, 74, 88, 130, 178, 320, 326, 327, 327]}, "(0, ζ, 0)": {"ζ = 0": [0, 0, 0, 28, 44, 54, 66, 67, 71, 72, 85, 90, 131, 178, 323, 323, 324, 338], "ζ = 1/4*": [7, 15, 25, 28, 42, 54, 66, 66, 66, 76, 83, 89, 131, 178, 322, 323, 325, 337], "ζ = 1/2": [13, 26, 27, 39, 40, 54, 64, 65, 67, 75, 77, 89, 131, 178, 321, 323, 326, 333], "ζ = 3/4*": [17, 24, 25, 34, 43, 53, 65, 69, 69, 73, 75, 88, 130, 178, 320, 325, 326, 330], "ζ = 1": [19, 22, 23, 24, 45, 53, 68, 69, 71, 72, 74, 88, 130, 178, 320, 326, 327, 327]}, "(0, 0, ζ)": {"ζ = 0": [0, 0, 0, 28, 54, 57, 66, 67, 71, 72, 73, 87, 131, 178, 323, 323, 325, 340], "ζ = 1/8*": [5, 10, 14, 27, 55, 56, 65, 65, 67, 74, 75, 85, 133, 176, 323, 323, 326, 340], "ζ = 1/4*": [10, 20, 25, 28, 53, 57, 60, 61, 65, 76, 76, 80, 139, 171, 323, 323, 329, 339], "ζ = 3/8*": [14, 21, 30, 38, 52, 55, 55, 59, 63, 69, 78, 80, 147, 164, 323, 323, 333, 338], "ζ = 1/2": [18, 18, 39, 39, 52, 52, 59, 59, 61, 61, 79, 79, 156, 156, 323, 323, 336, 336]}}, "density_of_states": {"bin_width_cm-1": 20, "percent_of_modes": [3, 14, 19, 26, 5, 0, 3, 3, 4, 1, 0, 0, 0, 0, 0, 4, 18]}, "mean_frequency_cm-1": 126, "mean_frequency_by_element_cm-1": {"Cs": 60, "Au": 74, "S": 245}, "debye_temperature_of_the_mean_frequency_K": 242, "widest_gap_cm-1": 127, "branch_groups": [{"branches": 12, "range_cm-1": [0, 90], "kinetic_energy_percent": {"Cs": 49, "Au": 46}}, {"branches": 2, "range_cm-1": [129, 191], "kinetic_energy_percent": {"S": 91}}, {"branches": 4, "range_cm-1": [318, 340], "kinetic_energy_percent": {"S": 89, "Au": 11}}], "zero_point_energy_meV_per_atom": 23.5, "vibrational_free_energy_meV_per_atom": {"50 K": 21, "100 K": 11, "200 K": -21, "298 K": -65, "600 K": -243, "1000 K": -538}, "vibrational_entropy_J_per_K_mol_atoms": {"50 K": 12.4, "100 K": 23.8, "200 K": 38.2, "298 K": 47.4, "600 K": 64.4, "1000 K": 77.0}, "isochoric_heat_capacity_J_per_K_mol_atoms": {"50 K": 14.1, "100 K": 18.7, "200 K": 22.5, "298 K": 23.7, "600 K": 24.6, "1000 K": 24.8}, "isochoric_specific_heat_at_298_K_J_per_g_K": 0.196, "mean_on_site_force_constant_N_per_m": {"Cs": 32, "Au": 127, "S": 134}, "rms_displacement_along_one_axis_at_298_K_Å": {"Cs": 0.175, "Au": 0.16, "S": 0.177}, "rms_displacement_along_one_axis_at_0_K_Å": {"Cs": 0.051, "Au": 0.043, "S": 0.06}, "rms_displacement_by_axis_at_298_K_Å": {"Cs": {"a": 0.19, "b": 0.158, "c": 0.174}, "Au": {"a": 0.17, "b": 0.151, "c": 0.157}, "S": {"a": 0.198, "b": 0.159, "c": 0.171}}}, "structure": {"cell": {"a": 6.92, "b": 8.431, "c": 6.633}, "sites": [["Cs", "4c", 0, 0.377, 0.25], ["Au", "4a", 0, 0, 0], ["S", "4c", 0, 0.8076, 0.25]], "relaxed_in": "r²SCAN+rVV10", "starting_structure": "a calculated one from the Materials Project"}, "ground_state": {"method": "r²SCAN+rVV10", "program": "dft", "energy_above_hull_meV_per_atom": 0, "magnetic_order": "none"}, "notes_on_the_results": {"notes": ["The zone's boundary is listed only where a wave doubles the cell. The softest mode there has 47% of its kinetic energy on Cs, 41% on Au and 12% on S, and moves the atoms mostly along a.", "The remaining notes are on the crystal's structure and ground state.", "Learned potentials relaxed some other structures of this formula and put them higher, and DFT didn't calculate them, so one may still be lower."]}, "run_times": {"this_property": ["r²SCAN+rVV10 single point, 9 runs (6 atoms, 128 k-points): 11 to 20 s each on 4 vCPUs (AMD EPYC), summing to 2.5 min.", "r²SCAN+rVV10 single point, 34 runs: from 11 s (12 atoms, 64 k-points) to 26 s (24 atoms, 32 k-points) on 16 vCPUs (AMD EPYC), summing to 9.5 min.", "r²SCAN DFPT permittivity and Born charges with their ground state (6 atoms, 72 k-points, further k-points of its own for the field's response): 25 s on 4 vCPUs (AMD EPYC).", "phonopy, phonon spectrum and thermal properties from given force constants (6 atoms): 2 s on 4 vCPUs (Intel Xeon).", "phonopy, phonon density of states from given force constants (6 atoms): 2 s on 4 vCPUs (Intel Xeon).", "phonopy, phonon dispersion from given force constants (6 atoms): 1 s on 4 vCPUs (Intel Xeon).", "Together these used 2.7 vCPU-hours."]}}